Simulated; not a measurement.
{"formula": "Ba2CrNbO6", "space_group": "Fm-3m", "property": "effective masses", "method": {"name": "r²SCAN+U without spin–orbit coupling or phonons, as the bare bands' conductivity masses, averaged over each edge's carriers at 300 K", "program": "The DFT code and BoltzTraP2 26.3.1"}, "notes": ["The distance to the next band is the least at one k-point, among the states within 0.1 eV of the edge.", "The masses are averaged over magnetic domains.", "The moments are held in their order, which a real crystal may have lost at 300 K. Another order, even of nearly the same energy, can halve or double a heavy mass.", "These masses can depend strongly on the U, and with the same U two codes differed by a quarter in one of our tests. Real carriers in such a crystal may hop as small polarons, which are left out.", "The remaining notes are on the crystal's structure and ground state.", "In our tests on oxides, the gap in r²SCAN with a U missed measured ones by 0.5 eV on average, and was about as often too wide as too narrow.", "r²SCAN+U can choose the wrong magnetic order, or give one to a crystal that really has none."], "caution": "Some of these results are doubtful; see the notes after them.", "values": {"electron_mass_mₑ": 0.73, "electron_density_of_states_mass_mₑ": 1.7, "effective_density_of_conduction_states_at_300_K_per_cm3": 5.7e+19, "distance_to_the_next_conduction_band_of_its_spin_eV": 0.31, "hole_mass_mₑ": 3.0, "hole_density_of_states_mass_mₑ": 4.1, "effective_density_of_valence_states_at_300_K_per_cm3": 2.1e+20, "distance_to_the_next_valence_band_of_its_spin_eV": 0.26}, "structure": {"cell": {"a": 8.06}, "sites": [["Ba", "8c", 0.25, 0.25, 0.25], ["Cr", "4a", 0, 0, 0], ["Nb", "4b", 0.5, 0.5, 0.5], ["O", "24e", 0.2515, 0, 0]], "relaxed_in": "r²SCAN+U (U = 1 eV on Cr)", "starting_structure": "a calculated one from the Alexandria database"}, "ground_state": {"method": "r²SCAN+U", "program": "dft", "energy_above_hull_meV_per_atom": 0, "magnetic_order": "antiferromagnetic"}, "notes_on_the_results": {"notes": ["The magnetic cell is twice as large as the crystal's primitive cell. That folds the bands, so the next band can be the same one, brought from another wavevector."], "on_the_method": {"known_error": "We have no test on magnets or on bands as narrow as its holes', whose masses depend strongly on the functional and the U, and whose real carriers often hop as small polarons."}}, "run_times": {"this_property": ["r²SCAN+U single point with band energies, 7 runs (20 atoms, 216 k-points, spin-polarised): from 12 s (bands at 2 k-points) to 47 s (bands at 320 k-points) on 16 vCPUs, summing to 3.2 min.", "BoltzTraP2, band interpolation and Boltzmann transport (20 atoms, 10 bands, 383 irreducible k-points): 10 s on 4 vCPUs (Intel Xeon).", "Together these used 52 vCPU-minutes."]}}